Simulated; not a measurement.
{"material": "amorphous TiO₂", "defect": "Cr in place of Ti", "method": "These results are calculated by density functional theory, in the hybrid HSE06 unless a key names another functional. The film is modelled by 6 periodic cells, with no surface, which were chosen from 8 for a low energy and a wide gap. First the learned potential PET-MAD-S 1.6 quenched them from the melt at about 50 K/ps, with springs to keep hot anions from pairing. r²SCAN then aged each by keeping whichever of over 100 local disturbances lowered it, and r²SCAN+rVV10 relaxed it to zero stress. Plain r²SCAN then relaxed its atoms once more. Each site is a random Ti atom of a cell. The film only relaxes about the defect, and isn't melted or annealed with it, so an impurity that was there during growth may be bonded otherwise. Our plane-wave PAW DFT code relaxed each charge at fixed volume and spin, first in r²SCAN (500 eV) from distorted starts and from the neighbouring charges' structures, and then in HSE06 (450 eV) from the best of those, at Γ. Spin–orbit coupling and zero-point motion are left out. Charged cells have Kumagai and Oba's correction, and vertical levels that of Gake et al., both in our own code, with the film's dielectric constants from perturbation theory in r²SCAN, at Γ in one to three of its cells.", "known_error": "In our tests, mostly on vacancies, H and main-group guests in oxides and nitrides, a site's thermodynamic level in HSE06 moved by 0.05 eV in VASP at the same structures (root mean square), by 0.2 in a cell four times as large, and by 0.2 with 60% more starts, which moved a mean of six sites by 0.1. Most hardly moved, and a few by 1 eV or more. Those starts moved HSE06's vertical levels by 0.4 eV, and formation energies in both HSE06 and r²SCAN by 0.2, apart from two sites in Si₃N₄. Where we compared them, HSE06's gaps of such cells lay from about 1.5 eV under measured ones (SiO₂ and AlN) to about 1 over (Nb₂O₅), so whether a level near an edge is in a real film's gap isn't settled.", "check_against_measurements": "In HSE06, eleven vertical levels in amorphous oxides were 0.9 eV from measured absorption, photoemission and detrapping energies (root mean square), which misses our bar of 0.6, though an absorption also has the attraction that these leave out. The error in a change was 1.2 eV, against 2.1 for predicting none. HSE06's thermodynamic levels in two silicate glasses failed against redox potentials in melts: under 80% of pairs were in order, and changes were worse than predicting none. A melt compensates each charge and these cells don't, and the errors follow the defect's charge, by about 1 eV for each unit.", "definitions": "A level is the Fermi level at which two relaxed charges are equal in energy, whatever barrier lies between them. A vertical level keeps the atoms of its first charge, and has no attraction between electron and hole. Each method's edges are its own highest filled and lowest empty levels of the same cell with nothing added. They can be tail states, and they and the film's own traps can lie on the miscoordinated atoms that a fast quench leaves. U is the level at which a charge gains an electron less that at which it loses one. It is given only at sites where every carrier is on or beside the defect, and the spin on the Cr changes in both steps with no bond between anions made or broken, so its mean needn't be the difference of the mean levels. A carrier counts as spread if under about half of it lies in a sphere of 15 atoms' volume. So small a cell can't hold a shallow, hydrogen-like state. A state with no unpaired electron is spin-restricted. Each method has its own state of each charge, which is the lowest that it found, except that one with a spread carrier has to be 0.7 eV lower to count, and one with a carrier trapped elsewhere 0.5 eV. Charges that weren't tried can be lower, as the film itself can trap further carriers. A bond is any contact within 0.45 Å of the covalent radii's sum that no third atom bridges at over 80°. Formation energies have the Fermi level at the method's own valence edge, and exchange atoms with bcc Cr and ω-Ti. They leave out what the glass itself gained, where undoing the defect shows a gain. If the Cr held all the change, its formal valence would be the charge plus 4. An atom's spin or share is that in its Voronoi cell.", "charges_tried": ["+2", "+1", "0", "−1", "−2"], "site": "2 of 6", "place_angstrom": [7.88, 9.18, 9.34], "bonds_of_the_Ti_that_was_there_in_r2scan": "O at 1.83, O at 1.88, O at 1.93, O at 1.96, O at 2.00, O at 2.22 Å", "the_host_cells_atoms_by_number_of_bonds_in_r2scan": {"O": {"2": 16, "3": 46, "4": 10}, "Ti": {"5": 8, "6": 26, "7": 2}}, "structure_before_relaxing_made_from_the_r2scan_host": {"lattice_angstrom": [[10.793, -0.065, -0.27], [-0.067, 10.968, -0.284], [-0.276, -0.288, 10.715]], "positions_angstrom": {"O1": [7.68, 6.9, 1.8], "O2": [7.91, 8.21, 5.47], "O3": [10.62, 1.47, -0.19], "O4": [2.48, 8.18, 9.56], "O5": [7.06, 0.1, 5.81], "O6": [9.34, 9.24, 10.44], "O7": [0.48, 2.34, 2.52], "O8": [8.64, 2.74, 4.87], "O9": [9.69, 10.28, 5.7], "O10": [10.11, 0.92, 4.14], "O11": [2.57, 9.88, 7.36], "O12": [8.84, 8.46, 7.78], "O13": [8.07, 4.98, 10.7], "O14": [4.33, 8.24, 6.93], "O15": [4.32, 9.82, 9.29], "O16": [4.97, 2.05, 4.67], "O17": [9.86, 8.01, 3.84], "O18": [8.25, 10.81, 8.24], "O19": [2.88, 0.3, 4.16], "O20": [3.62, 3.24, 7.32], "O21": [2.43, 6.11, 8.13], "O22": [8.29, 9.58, 2.93], "O23": [10.29, 6.23, 5.7], "O24": [3.7, 8.66, 4.06], "O25": [3.19, 6.56, 1.28], "O26": [7.42, 1.4, 3.32], "O27": [0.3, 3.58, 5.52], "O28": [8.16, 3.48, 1.76], "O29": [2.38, 2.29, 10.95], "O30": [8.43, 4.74, 6.47], "O31": [6.6, 2.62, 6.76], "O32": [1.12, 6.57, 0.01], "O33": [5.7, 4.17, 8.3], "O34": [7.05, 7.51, 9.61], "O35": [1.03, 5.68, 3.93], "O36": [1.36, 1.11, 6.26], "O37": [6.39, 9.19, 7.71], "O38": [5.96, 7.65, 3.84], "O39": [5.81, 10.2, 2.46], "O40": [5.01, 2.38, 9.98], "O41": [9.69, 2.17, 7.36], "O42": [9.18, 0.67, 1.75], "O43": [7.97, 2.4, 9.58], "O44": [7.0, 10.34, -0.1], "O45": [4.77, 6.48, 9.31], "O46": [5.75, 0.61, 8.55], "O47": [2.72, 3.16, 4.46], "O48": [0.59, 8.34, 7.14], "O49": [8.39, 5.83, 3.86], "O50": [1.73, 4.38, 1.92], "O51": [5.93, 4.85, 0.42], "O52": [4.22, 0.58, 0.74], "O53": [0.42, 10.17, 2.49], "O54": [2.4, 7.18, 5.72], "O55": [1.58, -0.3, 0.36], "O56": [0.13, 0.1, 8.54], "O57": [4.55, 3.57, 2.22], "O58": [5.46, 7.79, 1.02], "O59": [10.3, 5.99, 1.4], "O60": [1.02, 9.45, 4.84], "O61": [9.71, 6.04, 8.53], "O62": [3.93, 5.65, 4.1], "O63": [3.25, 9.34, 1.69], "O64": [4.84, 5.87, 6.65], "O65": [3.21, 4.57, 9.9], "O66": [4.19, 0.79, 6.79], "O67": [9.92, 4.03, 3.16], "O68": [1.45, 7.81, 3.03], "O69": [10.62, 3.69, 10.07], "O70": [6.11, 4.32, 4.86], "O71": [7.11, 6.44, 7.26], "O72": [6.73, 1.64, 0.95], "Ti73": [6.8, 1.71, 5.08], "Ti74": [9.37, 1.26, 8.88], "Ti75": [3.12, 1.49, 5.43], "Ti76": [2.88, 6.72, -0.52], "Ti77": [1.0, 2.9, 0.78], "Ti78": [0.69, 7.38, 4.84], "Ti79": [9.46, 4.66, 4.98], "Ti80": [4.55, 10.14, 7.52], "Ti81": [5.34, 11.38, 10.14], "Ti82": [0.75, 10.3, 6.89], "Ti83": [3.88, 4.9, 8.06], "Ti84": [4.17, 7.09, 5.09], "Ti85": [10.0, 9.93, 3.7], "Ti86": [7.85, 7.73, 3.62], "Ti87": [5.73, 7.37, 8.01], "Ti88": [4.15, 3.65, 0.41], "Ti89": [9.19, 2.19, 3.0], "Ti90": [4.51, 3.84, 3.96], "Ti91": [1.5, 6.31, 1.97], "Ti92": [8.02, 9.75, 6.44], "Ti93": [6.54, 4.63, 6.6], "Ti94": [3.15, 10.07, -0.01], "Ti95": [9.02, 6.75, 7.08], "Ti96": [10.62, 10.78, 0.53], "Ti97": [1.13, 3.84, 3.64], "Ti98": [7.22, 3.37, 0.14], "Ti99": [9.9, 5.3, 10.18], "Ti100": [4.94, 8.68, 2.54], "Ti101": [7.38, 0.04, 2.01], "Ti102": [5.18, 2.3, 7.91], "Ti103": [2.29, 7.95, 7.55], "Ti104": [6.54, 6.63, 0.21], "Ti105": [10.45, 1.89, 5.76], "Ti106": [2.18, 9.62, 3.31], "Ti107": [8.73, 5.3, 2.02], "Cr108": [7.88, 9.18, 9.34]}}, "gap_in_hse06_ev": 4.27, "gap_in_r2scan_ev": 3.01, "levels": [{"charges": "+2/+1", "above_valence_edge_in_hse06_ev": 1.94, "below_conduction_edge_in_hse06_ev": 2.33, "above_valence_edge_in_r2scan_ev": 0.75}, {"charges": "+1/0", "above_valence_edge_in_hse06_ev": 1.85, "below_conduction_edge_in_hse06_ev": 2.42, "above_valence_edge_in_r2scan_ev": 1.33, "notes_on_hse06": ["Here neither charge is the lowest anywhere in the gap."]}, {"charges": "0/−1", "above_valence_edge_in_hse06_ev": 1.64, "below_conduction_edge_in_hse06_ev": 2.63, "above_valence_edge_in_r2scan_ev": 1.33}, {"charges": "−1/−2", "above_valence_edge_in_hse06_ev": 3.67, "below_conduction_edge_in_hse06_ev": 0.6, "above_valence_edge_in_r2scan_ev": 2.91, "notes_on_hse06": ["Here a carrier lies mainly on the film's atoms beyond the defect's first neighbours at charge −2, in a trap that the film has anyway or that the defect made."]}, {"charges": "+2/0", "above_valence_edge_in_hse06_ev": 1.9, "below_conduction_edge_in_hse06_ev": 2.37, "above_valence_edge_in_r2scan_ev": 1.04}, {"charges": "+1/−1", "above_valence_edge_in_hse06_ev": 1.75, "below_conduction_edge_in_hse06_ev": 2.52, "above_valence_edge_in_r2scan_ev": 1.33}, {"charges": "+2/−1", "above_valence_edge_in_hse06_ev": 1.81, "below_conduction_edge_in_hse06_ev": 2.46, "above_valence_edge_in_r2scan_ev": 1.14}], "vertical_levels": [{"from_charge": "+1", "to_charge": "0", "above_valence_edge_in_hse06_ev": 3.54, "below_conduction_edge_in_hse06_ev": 0.73}, {"from_charge": "0", "to_charge": "+1", "above_valence_edge_in_hse06_ev": 0.16, "below_conduction_edge_in_hse06_ev": 4.11}, {"from_charge": "0", "to_charge": "−1", "above_valence_edge_in_hse06_ev": 2.69, "below_conduction_edge_in_hse06_ev": 1.58}, {"from_charge": "−1", "to_charge": "0", "above_valence_edge_in_hse06_ev": 0.73, "below_conduction_edge_in_hse06_ev": 3.54}], "u_by_charge_in_hse06_ev": {"0": -0.21}, "states_in_hse06": [{"charge": "+2", "unpaired_electrons": 2, "lowest_of_the_charges_tried_at_fermi_levels": "below 1.81 eV", "formation_energy_in_r2scan_ev": 1.93, "correction_included_in_hse06_ev": 0.0, "bonds_of_the_added_Cr": "O at 1.89, O at 1.90, O at 1.91, O at 1.92, O at 1.93, O at 2.07, O at 2.18 Å", "new_bonds_between_anions": ["O6–O44 at 1.38 Å"], "atoms_with_most_spin": [{"atom": "Cr108", "spin": 2.16}, {"atom": "O44", "spin": -0.14, "from_the_added_atom_angstrom": 1.9, "bonds": "O at 1.38, Cr at 1.89, Ti at 2.50 Å"}], "other_minima": [{"uncorrected_energy_over_this_in_hse06_ev": 0.99, "unpaired_electrons": 0}], "unpaired_electrons_tried_in_either_method": [0, 2], "starts": {"HSE06": 2, "r²SCAN": 14}, "largest_force_ev_per_angstrom": 0.021, "relaxed_positions_of_atoms_that_moved_over_0.15_angstrom": {"O3": [10.78, 1.64, -0.33], "O6": [9.45, 9.73, 10.24], "O7": [0.82, 2.03, 2.23], "O8": [8.25, 2.79, 4.6], "O10": [9.93, 0.98, 4.05], "O13": [8.16, 5.05, 10.55], "O15": [4.19, 10.01, 9.36], "O19": [2.9, 0.21, 4.04], "O25": [3.23, 6.36, 1.34], "O26": [7.17, 1.24, 3.03], "O27": [0.13, 3.46, 5.41], "O28": [8.0, 3.49, 1.56], "O29": [2.68, 2.4, 10.89], "O31": [6.57, 2.63, 6.57], "O33": [5.66, 4.0, 8.33], "O34": [6.85, 7.77, 9.62], "O35": [0.96, 5.53, 3.93], "O37": [6.32, 9.35, 7.73], "O39": [5.87, 10.03, 2.45], "O40": [5.48, 2.34, 10.77], "O41": [9.58, 2.09, 7.18], "O44": [8.87, 9.21, 0.25], "O46": [5.38, 0.9, 8.66], "O48": [0.55, 8.41, 7.43], "O49": [8.44, 5.75, 3.74], "O51": [5.96, 5.06, 0.36], "O52": [4.29, 0.48, 1.04], "O54": [2.24, 7.18, 5.89], "O55": [1.63, -0.22, 0.5], "O57": [4.57, 3.84, 2.35], "O62": [3.74, 5.7, 4.27], "O63": [3.22, 9.2, 1.78], "O66": [4.2, 0.7, 6.61], "O67": [9.88, 3.83, 2.98], "O69": [10.85, 3.83, 9.88], "O70": [5.98, 4.5, 4.93], "O72": [7.03, -0.21, 0.22], "Ti73": [6.73, 1.65, 4.91], "Ti75": [3.1, 1.41, 5.24], "Ti76": [3.03, 6.7, -0.46], "Ti77": [1.28, 2.99, 0.55], "Ti78": [0.64, 7.24, 4.78], "Ti81": [5.18, 11.4, 10.24], "Ti84": [3.95, 7.1, 5.3], "Ti88": [4.45, 3.84, 0.56], "Ti89": [8.84, 2.19, 2.89], "Ti90": [4.4, 3.96, 4.08], "Ti96": [10.89, 11.41, 0.84], "Ti97": [1.03, 3.74, 3.57], "Ti98": [7.39, 3.71, -0.18], "Ti99": [10.08, 5.38, 10.08], "Ti101": [7.56, -0.34, 2.06], "Ti102": [5.09, 2.29, 7.55], "Ti103": [2.23, 7.97, 7.75], "Ti104": [6.55, 6.83, 0.21], "Ti105": [10.48, 1.7, 5.68], "Cr108": [7.82, 9.38, 9.3]}}, {"charge": "+1", "unpaired_electrons": 1, "carriers": "on or beside the defect", "formation_energy_in_r2scan_ev": 2.68, "correction_included_in_hse06_ev": 0.0, "bonds_of_the_added_Cr": "O at 1.53, O at 1.84, O at 1.85, O at 1.86, O at 1.91 Å", "atoms_with_most_spin": [{"atom": "Cr108", "spin": 1.09}, {"atom": "O6", "spin": -0.18, "from_the_added_atom_angstrom": 1.5, "bonds": "Cr at 1.53 Å"}], "other_minima": [{"uncorrected_energy_over_this_in_hse06_ev": 1.52, "unpaired_electrons": 1, "carriers": "some trapped elsewhere in the film"}], "unpaired_electrons_tried_in_either_method": [1], "starts": {"HSE06": 2, "r²SCAN": 9}, "largest_force_ev_per_angstrom": 0.014, "relaxed_positions_of_atoms_that_moved_over_0.15_angstrom": {"O3": [10.74, 1.63, -0.24], "O6": [9.29, 9.02, 10.38], "O7": [0.94, 2.05, 2.3], "O8": [8.47, 2.78, 4.83], "O14": [4.19, 8.18, 7.04], "O18": [8.24, 10.69, 8.43], "O19": [2.93, 0.18, 4.24], "O20": [3.59, 3.27, 7.47], "O26": [7.3, 1.3, 3.31], "O29": [2.52, 2.4, 10.76], "O37": [6.26, 9.22, 7.38], "O38": [6.15, 7.71, 3.71], "O41": [9.59, 2.01, 7.31], "O48": [0.54, 8.38, 7.33], "O49": [8.47, 5.78, 3.75], "O53": [0.5, 10.21, 2.64], "O54": [2.25, 7.12, 5.84], "O55": [1.6, -0.22, 0.52], "O65": [3.3, 4.67, 9.98], "O67": [9.98, 3.83, 3.07], "O69": [10.77, 3.81, 9.87], "Ti77": [1.2, 3.04, 0.57], "Ti84": [3.94, 7.03, 5.24], "Ti86": [7.93, 7.72, 3.48], "Ti88": [4.33, 3.74, 0.42], "Ti89": [8.92, 2.17, 3.03], "Ti96": [11.01, 11.46, 1.01], "Ti103": [2.24, 7.98, 7.7], "Cr108": [8.09, 9.14, 9.43]}}, {"charge": "0", "unpaired_electrons": 2, "carriers": "on or beside the defect", "formation_energy_in_r2scan_ev": 4.01, "bonds_of_the_added_Cr": "O at 1.79, O at 1.81, O at 1.92, O at 1.93, O at 1.96, O at 2.07 Å", "atoms_with_most_spin": [{"atom": "Cr108", "spin": 1.93}], "unpaired_electrons_tried_in_either_method": [0, 2], "starts": {"HSE06": 1, "r²SCAN": 11}, "largest_force_ev_per_angstrom": 0.016, "relaxed_positions_of_atoms_that_moved_over_0.15_angstrom": {"O6": [9.28, 9.32, 10.33]}}, {"charge": "−1", "unpaired_electrons": 3, "carriers": "on or beside the defect", "lowest_of_the_charges_tried_at_fermi_levels": "above 1.81 eV and below 3.67 eV", "formation_energy_in_r2scan_ev": 5.34, "correction_included_in_hse06_ev": 0.06, "bonds_of_the_added_Cr": "O at 1.94, O at 1.95, O at 1.96, O at 1.98, O at 1.98, O at 2.05 Å", "atoms_with_most_spin": [{"atom": "Cr108", "spin": 2.77}], "unpaired_electrons_tried_in_either_method": [1, 3], "starts": {"HSE06": 1, "r²SCAN": 10}, "largest_force_ev_per_angstrom": 0.02, "relaxed_positions_of_atoms_that_moved_over_0.15_angstrom": {"O48": [0.61, 8.4, 7.31], "Cr108": [7.8, 9.24, 9.23]}}, {"charge": "−2", "unpaired_electrons": 4, "carriers": "some trapped elsewhere in the film", "lowest_of_the_charges_tried_at_fermi_levels": "above 3.67 eV", "formation_energy_in_r2scan_ev": 8.25, "correction_included_in_hse06_ev": 0.16, "bonds_of_the_added_Cr": "O at 1.94, O at 1.95, O at 1.96, O at 1.98, O at 1.98, O at 2.05 Å", "atoms_with_most_spin": [{"atom": "Cr108", "spin": 2.77}, {"atom": "Ti89", "spin": 0.74, "from_the_added_atom_angstrom": 5.6, "bonds": "O at 2.02, O at 2.04, O at 2.04, O at 2.04, O at 2.09, O at 2.09, O at 2.19 Å"}], "other_minima": [{"uncorrected_energy_over_this_in_hse06_ev": 0.0, "unpaired_electrons": 2}, {"uncorrected_energy_over_this_in_hse06_ev": 0.17, "unpaired_electrons": 2}], "unpaired_electrons_tried_in_either_method": [0, 2, 4], "starts": {"HSE06": 5, "r²SCAN": 12}, "largest_force_ev_per_angstrom": 0.028, "relaxed_positions_of_atoms_that_moved_over_0.15_angstrom": {"O48": [0.61, 8.4, 7.32]}}]}